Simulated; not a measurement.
{"formula": "C32H36FeN4", "space_group": "P-1", "property": "Bader charges", "method": {"name": "r²SCAN+rVV10, with Bader's analysis of the density", "program": "our DFT code", "known_error": "In our tests on over 100 crystals, our DFT code's and VASP's mean charges of an element differed by 0.01 e in the median, and by about 0.3 e at most, in perchlorates, where our DFT code's match a calculation with all the electrons."}, "notes": ["Sites are numbered by element in the order of the structure's list, and are given only where an element's atoms differ by 0.05 e or more.", "A Bader charge is not an oxidation state: in a salt it's usually smaller, and in an alloy it also counts how the atoms share the space.", "Our own script averages the atoms' charges, and gives any maximum of the density on a bond between two like atoms of a non-metal or metalloid to those atoms.", "The remaining notes are on the crystal's structure and ground state.", "Without a U, the gap in r²SCAN+rVV10 of a compound with moments on an open d shell can be several times too narrow.", "r²SCAN+rVV10 can choose the wrong magnetic order, or give one to a crystal that really has none."], "caution": "The crystal's structure or ground state is in some doubt; see the notes after the results.", "values": {"mean_charges_e": {"N": -1.29, "H": 0.01, "Fe": 1.28, "C": 0.1}, "charges_of_unlike_sites_e": {"H1": -0.01, "H2": 0.0, "H3": 0.01, "H4": 0.05, "H5": 0.0, "H6": 0.03, "H7": 0.01, "H8": -0.01, "H9": -0.01, "H10": 0.05, "H11": 0.02, "H12": 0.01, "H13": 0.06, "H14": 0.04, "H15": 0.0, "H16": -0.01, "H17": 0.0, "H18": 0.0, "C1": 0.44, "C2": -0.02, "C3": -0.07, "C4": 0.44, "C5": -0.01, "C6": 0.04, "C7": 0.03, "C8": -0.03, "C9": -0.05, "C10": 0.46, "C11": 0.45, "C12": -0.04, "C13": 0.04, "C14": -0.01, "C15": 0.03, "C16": -0.03}, "mean_basin_volumes_Å3": {"N": 12.6, "H": 6.8, "Fe": 11.9, "C": 9.3}}, "structure": {"cell": {"a": 5.098, "b": 9.89, "c": 12.215, "alpha": 79.97, "beta": 85.35, "gamma": 88.63}, "sites": [["N", "2i", 0.1473, 0.0397, 0.8476], ["N", "2i", 0.2268, 0.117, 0.0586], ["H", "2i", 0.0201, 0.4463, 0.7058], ["H", "2i", 0.0337, 0.3151, 0.5676], ["H", "2i", 0.1021, 0.3862, 0.8434], ["H", "2i", 0.0843, 0.9625, 0.596], ["H", "2i", 0.1456, 0.4856, 0.1826], ["H", "2i", 0.0982, 0.6672, 0.921], ["H", "2i", 0.1506, 0.4431, 0.456], ["H", "2i", 0.1362, 0.2706, 0.4376], ["H", "2i", 0.1952, 0.6792, 0.7162], ["H", "2i", 0.275, 0.6929, 0.0843], ["H", "2i", 0.2774, 0.8519, 0.4066], ["H", "2i", 0.3357, 0.5379, 0.9467], ["H", "2i", 0.3496, 0.2238, 0.2933], ["H", "2i", 0.3311, 0.7569, 0.2506], ["H", "2i", 0.3994, 0.6478, 0.5364], ["H", "2i", 0.4395, 0.5513, 0.7408], ["H", "2i", 0.4852, 0.3716, 0.5994], ["H", "2i", 0.5003, 0.893, 0.4979], ["Fe", "1a", 0, 0, 0], ["C", "2i", 0.0257, 0.9704, 0.7781], ["C", "2i", 0.0448, 0.4775, 0.7858], ["C", "2i", 0.1415, 0.0033, 0.667], ["C", "2i", 0.1768, 0.1154, 0.1709], ["C", "2i", 0.1795, 0.3373, 0.4964], ["C", "2i", 0.2511, 0.5883, 0.7751], ["C", "2i", 0.2873, 0.6301, 0.8872], ["C", "2i", 0.3398, 0.0939, 0.6686], ["C", "2i", 0.3474, 0.2059, 0.2088], ["C", "2i", 0.3432, 0.1156, 0.7833], ["C", "2i", 0.4316, 0.2055, 0.0238], ["C", "2i", 0.4366, 0.7628, 0.0818], ["C", "2i", 0.4573, 0.3133, 0.5329], ["C", "2i", 0.4735, 0.8005, 0.1836], ["C", "2i", 0.4824, 0.8395, 0.4276], ["C", "2i", 0.5062, 0.2642, 0.1178]], "relaxed_in": "r²SCAN+rVV10", "starting_structure": "a measured one from the Crystallography Open Database"}, "ground_state": {"method": "r²SCAN+rVV10", "program": "our DFT code", "energy_above_hull_meV_per_atom": 121, "magnetic_order": "ferromagnetic", "kind_of_order_is_decided_in_this_method": false}, "notes_on_the_results": {"notes": ["The remaining notes are on the crystal's structure and ground state.", "The magnetic order is undecided, since the lowest states are too close to rank with confidence."]}, "run_times": {"this_property": ["Our DFT code, r²SCAN+rVV10 single point with Bader charges (73 atoms, 72 k-points, spin-polarised): 2.5 min on 16 vCPUs (AMD EPYC)."]}}